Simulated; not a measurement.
{"formula": "Sr2Au3Zn4In", "space_group": "P-4m2", "property": "Mössbauer parameters", "of": {"nucleus": "197Au"}, "method": {"name": "r²SCAN", "program": "dft", "known_error": "Those of linear gold(I) were 11 to 38% too small, and those of square-planar gold(III) up to 1.9 mm/s off, most of all where the measured one is near zero."}, "notes": ["Spin–orbit coupling is left out, which can move the gradients at and beside Au and In. In our tests it moved some heavy elements' by next to nothing, and Bi's in Bi₂Se₃ by over half.", "The line was fitted to shifts from −1.47 to +2.45 mm/s, so one outside that range may be further off."], "caution": "Some of these results are doubtful; see the notes after them.", "structure": {"cell": {"a": 4.391, "c": 11.221}, "sites": [["Sr", "2g", 0, 0.5, 0.2556], ["Au", "1a", 0, 0, 0], ["Au", "2g", 0, 0.5, 0.6293], ["Zn", "1c", 0.5, 0.5, 0.5], ["Zn", "1d", 0, 0, 0.5], ["Zn", "2g", 0, 0.5, 0.8593], ["In", "1b", 0.5, 0.5, 0]], "relaxed_in": "r²SCAN", "starting_structure": "a calculated one from the Alexandria database"}, "values": {"sites": {"Au1": {"isomer_shift_mm_per_s": null, "quadrupole_splitting_mm_per_s": 0.3}, "Au2": {"isomer_shift_mm_per_s": null, "quadrupole_splitting_mm_per_s": -1.28, "Vzz_1e21_V_per_m2": -12.1, "asymmetry": 0.1, "Vzz_axis": "along c (towards a neighbouring Zn)"}}}, "ground_state": {"method": "r²SCAN", "program": "dft", "energy_above_hull_meV_per_atom": 16, "magnetic_order": "none"}, "notes_on_the_results": {"notes": ["The parameters are for atoms at rest. Velocities are for the γ ray of 77.3 keV. The splitting has the sign of eQVzz, for the ground level's tabulated quadrupole moment Q of +547 mb (Stone, IAEA, INDC(NDS)-0833, 2021). A site's number counts its element's sites in the structure's order.", "At Au1 the isomer shift comes out as +3.51 mm/s.", "At Au1, a coarser mesh of k-points changes the quadrupole splitting by 0.09 mm/s.", "So its gradient, in 10²¹ V/m², isn't given as a value: Vzz = +2.84 along c and η = 0.", "At Au2 the isomer shift comes out as +5.47 mm/s.", "By Löwdin's projections in the DFT code, Au1's d orbitals hold 9.71 electrons, and dxy + dx²−y² − (dxz + dyz)/2 − dz² is −0.02, with z along the axis of Vzz; Au2's d orbitals hold 9.74 electrons, and dxy + dx²−y² − (dxz + dyz)/2 − dz² is 0.00, with z along the axis of Vzz. These counts move charge from anions to cations, so they compare only between sites with like neighbours, and to about 0.03 electron. A positive imbalance makes Vzz more positive, but uneven p orbitals, which aren't counted, often outweigh it.", "The isomer shift is against a source in Pt, from the density at the nucleus by a straight line that is fitted to the measured shifts of 12 sites. It misses those by nearly a fifth of their range, so the shift isn't given as a value."]}, "run_times": {"this_property": ["r²SCAN single point with electric field gradients (10 atoms, 1,690 k-points): 2.1 min on 4 vCPUs (Intel Xeon).", "r²SCAN single point with electric field gradients on a coarser k-mesh as a check (10 atoms, 800 k-points): 46 s on 4 vCPUs (Intel Xeon).", "r²SCAN single point (10 atoms, 384 k-points): 45 s on 4 vCPUs (AMD EPYC).", "Together these used 14 vCPU-minutes."]}}